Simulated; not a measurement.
{"material": "amorphous Si₄₉Y₃₀B₂₁ oxide", "family": "silicate glasses and oxynitrides", "design": {"base": "Si", "second": "B", "second_percent": 21, "third": "Y", "third_percent": 30, "fourth": null, "fourth_percent": 0, "nitrogen": 0}, "nominal_atomic_percent": {"B": 7.65, "O": 63.57, "Si": 17.85, "Y": 10.93}, "method": "One cell of this glass, which learned potentials quenched from the melt and DFT then relaxed. One cell's values scatter about the glass's. Springs kept the hot anions from pairing. So fast a quench leaves more disorder than a real glass has, and the composition may really crystallise or unmix. VASP then calculated the cells in r²SCAN+rVV10 at one k-point, without spin. A learned potential proposes how the ions follow a strain or a field, and directions in which it slides are pinned. That can leave one cell's modulus a fifth too high. The moduli are Voigt's averages, an upper bound. Neighbours are counted within 1.32 times the cation's usual distance to its three nearest anions, and their means are over the cations. The mean bond length averages each kind of bond's median. The formation energy is from the elements' crystals and molecules, with no correction. The electrons' responses are plain r²SCAN's. The spectrum is of independent electrons on a finer mesh, with the empty bands raised by HSE06's shift. Tauc's line is fitted where α is 30,000 to 200,000 per cm, and no gap is given where it ends well below the cells' lowest transitions. The index is at 633 nm, from ε∞ in a finite field, with that spectrum's dispersion.", "check_against_measurements": {"summary": "Against measurements on dense films and bulk glasses of oxides and oxynitrides, this method's mean error, and its root-mean-square error in a change, were: density 1% low and 5% (45 cases); Young's modulus 18% low and 21% (29 cases); index 1% high and 3% (34 cases); dielectric constant κ 3% low and 37% (76 cases); Tauc gap 13% low and 23% (31 cases, and 1 with no value). Over amorphous materials of all sorts, they were 1% high and 2% for 50 bond lengths, and 1% high and 13% for 53 coordination numbers. No formation energy or thermal conductivity was compared.", "properties": {"density": {"bar": "met", "least_change_taken_as_resolved": "12%"}, "Young's modulus": {"bar": "missed, with an error in a change of 21% (23% among films), against a bar of 11% and 64% for predicting no change", "least_change_taken_as_resolved": "26%"}, "refractive index": {"bar": "missed, with an error in a change of 4.1% among films, against a bar of 3.5% and 19% for predicting no change", "least_change_taken_as_resolved": "7%"}, "dielectric constant κ": {"bar": "missed, with an error in a change of 37% (45% among films), against a bar of 15% and 90% for predicting no change", "least_change_taken_as_resolved": "57%"}, "Tauc gap": {"bar": "missed, with an error in a change of 23%, against a bar of 9% and 39% for predicting no change", "least_change_taken_as_resolved": "26%"}, "mean bond length": {"bar": "missed, with an error in a change of 2.7% among films, against a bar of 2% and 22% for predicting no change", "least_change_taken_as_resolved": "4%"}, "mean coordination number": {"bar": "missed, with an error in a change of 13% (15% among films), against a bar of 10% and 69% for predicting no change", "least_change_taken_as_resolved": "17%"}}}, "atoms_in_the_cell": {"B": 7, "O": 63, "Si": 18, "Y": 11}, "density_g_per_cm3": 3.308, "youngs_modulus_gpa": 80.011, "mean_coordination": 4.611, "mean_bond_length_angstrom": 1.903, "formation_energy_ev_per_atom": -3.162, "static_dielectric_constant": 7.366, "refractive_index": 1.663, "tauc_gap_ev": 6.586, "bulk_modulus_gpa": 60.455, "shear_modulus_gpa": 31.268, "electronic_dielectric_constant": 2.721, "hse06_gap_between_levels_at_gamma_ev": 5.772, "failures": [], "structure_from_the_learned_potential": {"cubic_cell_side_angstrom": 10.933, "positions_angstrom": {"B": [[0.992, 9.599, 6.996], [7.901, 5.325, 6.515], [5.441, 3.599, 8.23], [5.163, 8.346, 7.286], [4.135, 6.879, 0.58], [9.268, 8.587, 10.165], [1.622, 0.72, 7.88]], "O": [[3.791, 4.264, 4.215], [4.367, 6.947, 10.213], [6.44, 1.384, 2.005], [0.194, 3.147, 10.259], [5.782, 4.878, 8.219], [4.507, 8.942, 6.193], [6.287, 9.71, 2.459], [3.04, 6.695, 5.606], [6.811, 4.093, 2.37], [6.987, 5.574, 5.44], [10.871, 3.269, 1.91], [9.85, 7.546, 2.879], [9.914, 2.603, 4.244], [0.799, 0.983, 0.855], [7.506, 2.81, 0.162], [7.236, 8.224, 5.216], [8.566, 3.04, 8.775], [1.638, 7.906, 10.492], [9.826, 1.771, 6.932], [10.798, 9.233, 7.595], [4.76, 7.52, 1.639], [9.879, 5.494, 9.995], [8.537, 4.128, 6.419], [3.613, 1.99, 2.623], [5.898, 2.594, 9.019], [1.55, 2.956, 3.994], [8.551, 10.332, 6.584], [8.964, 5.266, 1.573], [6.341, 8.91, 10.791], [10.155, 6.935, 5.452], [1.383, 10.883, 6.717], [7.529, 0.673, 9.404], [4.192, 9.898, 0.764], [8.6, 8.31, 9.045], [3.364, 9.667, 9.069], [9.31, 7.667, 0.316], [4.965, 3.239, 0.815], [1.271, 7.39, 3.723], [10.759, 4.166, 7.891], [5.13, 6.78, 4.361], [1.522, 5.455, 9.668], [1.367, 9.349, 1.937], [2.291, 3.247, 0.808], [3.63, 1.821, 5.237], [9.892, 9.76, 10.464], [0.914, 0.481, 8.992], [2.851, 9.153, 4.257], [7.266, 6.632, 2.949], [4.539, 3.257, 7.174], [7.981, 6.241, 7.493], [8.714, 10.892, 2.587], [6.784, 5.932, 0.357], [1.919, 8.579, 6.729], [3.657, 1.185, 10.807], [2.608, 1.664, 7.758], [2.992, 6.14, 1.031], [0.429, 6.082, 1.094], [0.07, 5.103, 3.778], [0.132, 9.913, 4.129], [4.785, 7.1, 7.641], [6.121, 9.016, 7.942], [5.028, 0.636, 7.228], [7.139, 0.545, 4.392]], "Si": [[6.735, 6.916, 4.428], [6.439, 2.875, 1.375], [5.45, 9.034, 1.205], [9.822, 6.125, 0.563], [1.367, 9.07, 3.516], [3.145, 2.753, 3.983], [7.41, 2.272, 9.581], [3.624, 2.34, 0.992], [7.127, 0.163, 2.815], [3.093, 8.311, 5.622], [10.66, 6.691, 3.962], [1.635, 6.4, 0.105], [0.068, 3.489, 3.506], [0.13, 4.518, 9.436], [9.467, 3.254, 7.425], [7.377, 5.51, 1.776], [3.932, 1.732, 6.826], [0.786, 2.567, 0.739]], "Y": [[9.613, 0.069, 8.523], [9.543, 0.633, 4.848], [9.008, 8.093, 6.779], [2.832, 7.712, 8.721], [4.793, 5.327, 6.143], [6.616, 6.922, 9.402], [10.032, 9.399, 1.799], [5.209, 10.669, 9.632], [2.114, 10.404, 10.91], [6.449, 10.32, 6.029], [3.286, 6.234, 3.358]]}}, "structure_relaxed_by_dft": {"cubic_cell_side_angstrom": 10.882, "positions_angstrom": {"B": [[0.995, 9.586, 6.948], [7.853, 5.3, 6.515], [5.463, 3.581, 8.18], [5.139, 8.31, 7.254], [4.127, 6.827, 0.577], [9.238, 8.56, 10.112], [1.607, 0.764, 7.846]], "O": [[3.746, 4.215, 4.191], [4.339, 6.917, 10.155], [6.395, 1.379, 1.952], [0.191, 3.112, 10.195], [5.806, 4.859, 8.173], [4.492, 8.903, 6.156], [6.223, 9.673, 2.482], [3.02, 6.662, 5.588], [6.753, 4.086, 2.395], [6.955, 5.563, 5.427], [10.81, 3.271, 1.89], [9.824, 7.511, 2.864], [9.808, 2.66, 4.22], [0.779, 0.96, 0.876], [7.499, 2.853, 0.171], [7.19, 8.216, 5.196], [8.636, 2.833, 8.745], [1.633, 7.858, 10.44], [9.88, 1.75, 6.832], [10.748, 9.231, 7.553], [4.744, 7.462, 1.647], [9.818, 5.449, 9.947], [8.435, 4.066, 6.457], [3.603, 1.95, 2.592], [5.925, 2.572, 8.962], [1.517, 2.863, 3.968], [8.491, 10.334, 6.561], [8.919, 5.227, 1.588], [6.322, 8.865, 10.764], [10.092, 6.876, 5.443], [1.422, 10.861, 6.685], [7.464, 0.611, 9.471], [4.141, 9.818, 0.764], [8.561, 8.316, 8.99], [3.324, 9.595, 8.988], [9.262, 7.63, 0.309], [4.936, 3.24, 0.784], [1.28, 7.393, 3.744], [10.723, 4.148, 7.828], [5.088, 6.739, 4.331], [1.52, 5.414, 9.605], [1.35, 9.295, 1.91], [2.278, 3.223, 0.789], [3.613, 1.767, 5.209], [9.89, 9.723, 10.417], [0.894, 0.506, 8.953], [2.864, 9.156, 4.217], [7.242, 6.633, 2.938], [4.549, 3.238, 7.131], [7.968, 6.232, 7.474], [8.653, 10.854, 2.587], [6.742, 5.903, 0.364], [1.897, 8.549, 6.665], [3.649, 1.163, 10.724], [2.576, 1.731, 7.732], [2.983, 6.085, 1.028], [0.427, 6.031, 1.089], [0.173, 5.097, 3.75], [0.144, 9.908, 4.119], [4.77, 7.057, 7.604], [6.101, 8.975, 7.916], [4.981, 0.623, 7.23], [7.063, 0.6, 4.376]], "Si": [[6.693, 6.9, 4.414], [6.405, 2.886, 1.367], [5.412, 8.978, 1.219], [9.765, 6.089, 0.569], [1.375, 9.066, 3.493], [3.12, 2.7, 3.957], [7.401, 2.22, 9.578], [3.612, 2.313, 0.965], [7.064, 0.18, 2.809], [3.082, 8.283, 5.57], [10.633, 6.669, 3.96], [1.632, 6.351, 0.105], [0.066, 3.481, 3.487], [0.128, 4.486, 9.381], [9.459, 3.199, 7.368], [7.334, 5.494, 1.785], [3.905, 1.733, 6.804], [0.772, 2.544, 0.733]], "Y": [[9.549, 0.101, 8.504], [9.498, 0.663, 4.811], [8.958, 8.093, 6.742], [2.789, 7.641, 8.642], [4.75, 5.295, 6.106], [6.59, 6.905, 9.347], [9.968, 9.377, 1.788], [5.178, 10.597, 9.584], [2.077, 10.324, 10.841], [6.401, 10.303, 6.003], [3.236, 6.175, 3.339]]}}, "run_times": ["melt and quench on the learned potential PET-MAD-S 1.6 (with VASP's single points, to correct its pressure), 6 runs (96 to 104 atoms): 2,963 to 4,777 s each on 4 vCPUs (AMD EPYC, Intel Xeon).", "r²SCAN+rVV10 relaxation in VASP, 6 runs (96 to 104 atoms): 396 to 766 s each on 16 vCPUs (AMD EPYC).", "r²SCAN response to a field in VASP, 4 runs (96 to 104 atoms): 1,281 to 2,019 s each on 16 vCPUs (AMD EPYC).", "r²SCAN+rVV10 force constants in VASP, 4 runs (96 to 104 atoms): 467 to 802 s each on 16 vCPUs (AMD EPYC).", "r²SCAN+rVV10 elastic constants in VASP, 6 runs (96 to 104 atoms): 717 to 1,275 s each on 16 vCPUs (AMD EPYC).", "HSE06 levels in VASP, 4 runs (96 to 104 atoms): 206 to 394 s each on 16 vCPUs (AMD EPYC, Intel Xeon).", "r²SCAN optical spectrum in VASP, 4 runs (96 to 104 atoms): 670 to 805 s each on 16 vCPUs (AMD EPYC, Intel Xeon).", "r²SCAN response to a field in VASP (again, by damped steps, as the Born charges had missed their sum rule) (99 atoms): 2,436 s on 16 vCPUs (AMD EPYC)."]}